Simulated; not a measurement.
{"formula": "ScCo2Sn", "space_group": "P6_3/mmc", "property": "relaxed structure and formation energy", "method": {"name": "r²SCAN", "program": "dft", "known_error": "On magnetic metals in our tests, it missed measured formation enthalpies by 0.08 eV per atom and volumes by 2% on average. Its competing phases and elements may have used any of our builds. Put on one zero, their energies agreed within 0.13 meV per atom in nine of ten, but about one magnetic run in fifty ended in another state."}, "notes": ["A learned potential took the relaxation's first steps, and DFT finished it. No distortion of lower symmetry was looked for, except any that an order of spins or orbitals brings, so the crystal may be unstable against one.", "The values with spin–orbit coupling rest on a further run, with no atom moved and the spins started along c. All the others leave it out.", "The hull is built from a list of measured and predicted phases of these elements, in the same method. Most of those were relaxed by a learned potential and then loosely by DFT, which in a few left the potential's cell as it was.", "In our tests the cohesive energies of 22 transition metals missed by 0.4 eV per atom on average, and a compound carries its elements' errors in proportion.", "The states at the Fermi level are averaged over about 0.1 eV.", "The formation energy is relative to hcp Sc (ferromagnetic in r²SCAN, unlike the real metal; the moments lower that metal by about 40 meV per Sc atom), ferromagnetic fcc Co (lower in r²SCAN than its usual form) and grey Sn.", "r²SCAN puts the magnetic metals Cr, Fe and Co too low in energy beside many of their compounds, so one that has been made can seem unstable, most of all where that element is among its competing phases. In our tests, the formation energies of CoSb, Co₂P, Zr₂Co, HfCo₂, FeGe, FeSi and Cr₃Si lay about 0.1 to 0.2 eV per atom above measured ones, but those of Pt's alloys with Cr or Fe (CrPt₃, FePt, FePt₃ and Fe₃Pt) lay about as far below. r²SCAN puts grey tin, the reference for Sn, about 0.1 eV per atom too far below white tin, the metal (against the real difference in Mehl et al., arXiv:2010.07168). So a metal's formation energy can be about 0.1 eV too high for each Sn atom, as our fit to measured intermetallics also finds, with a wide scatter. That changes its energy above the hull only where elemental Sn is a competing phase.", "r²SCAN can give a metal moments that are too large, or that the real one lacks, and can choose the wrong order."], "caution": "Some of these results are doubtful; see the notes after them.", "structure": {"cell": {"a": 4.393, "c": 7.506}, "sites": [["Sc", "2a", 0, 0, 0], ["Co", "4f", "1/3", "2/3", 0.6003], ["Sn", "2c", "1/3", "2/3", 0.25]], "relaxed_in": "r²SCAN", "before_relaxation": {"source": "a calculated one from the Open Quantum Materials Database", "space_group": "P6_3/mmc", "cell": {"a": 4.371, "c": 7.535}, "sites": [["Sc", "2a", 0, 0, 0], ["Co", "4f", "1/3", "2/3", 0.5996], ["Sn", "2c", "1/3", "2/3", 0.25]]}}, "values": {"formation_energy_eV_per_atom": -0.306, "energy_above_hull_meV_per_atom": 58, "cohesive_energy_eV_per_atom": 4.49, "band_gap_eV": 0.0, "states_at_fermi_level_per_eV_per_atom": 0.48, "unenhanced_sommerfeld_coefficient_mJ_per_K2_per_mol_of_atoms": 1.12, "density_g_per_cm3": 7.45, "volume_Å3_per_atom": 15.68, "magnetic_order": "antiferromagnetic", "kind_of_order_is_decided_in_this_method": true, "net_moment_μB_per_formula_unit": 0.0, "formation_energy_with_spin_orbit_eV_per_atom": -0.306, "band_gap_with_spin_orbit_eV": 0.0, "states_at_fermi_level_with_spin_orbit_per_eV_per_atom": 0.48, "dimensions_of_bonding": 3, "is_polar": false, "nearest_neighbours_Å": {"Co–Co": 2.25, "Co–Sn": 2.63, "Sc–Co": 2.65}, "neighbours": {"Sc": "6 Co at 2.65 Å and 6 Sn at 3.16 Å", "Co": "1 Co at 2.25 Å, 4 Sn (1 at 2.63 and 3 at 2.77 Å) and 3 Sc at 2.65 Å", "Sn": "8 Co (2 at 2.63 and 6 at 2.77 Å) and 6 Sc at 3.16 Å"}, "shortest_distances_of_other_pairs_Å": {"Sc–Sc": 3.75}, "lowest_mixture_of_other_formulas": [{"formula": "ScSn", "space_group": "I4_1/amd", "share_of_atoms": 0.5, "formation_energy_eV_per_atom": -0.695, "structure_is_by_analogy": true}, {"formula": "Co", "share_of_atoms": 0.5}], "energy_above_that_mixture_meV_per_atom": 41}, "measured": ["Measured on Co2ScSn (Fm-3m): saturation moment per atom 0.255 μB (at 4.2 or 5 K).", "Measured on ScCo2Sn (Fm-3m): volume 14.81 Å³/atom (diffraction)."], "notes_on_the_results": {"notes": ["The crystal lies 58 meV per atom above another structure of this formula, a measured one (COD 1524743) in space group Fm-3m. That structure has a formation energy of −0.364 eV per atom and 15.0 Å³ per atom, and is listed with 4 atoms in its primitive cell. On its own mesh of k-points, that structure's gap is zero in r²SCAN.", "In its magnetic order, a distortion strains the crystal by up to 0.7% and shifts atoms by up to 0.03 Å, which is averaged out in the structure that is given."]}, "run_times": {"relaxation_and_ground_state": ["The learned potential PET-OMat, first guess at the structure, which DFT may not use (8 atoms): 6 s on 4 vCPUs (AMD EPYC).", "r²SCAN single point, 8 runs (8 atoms): from 9 s (81 k-points, spin-polarised) to 23 s (847 k-points, spin-polarised) on 4 vCPUs (Intel Xeon), summing to 2.5 min.", "r²SCAN single point, 6 runs (16 atoms, spin-polarised): from 14 s to 37 s (both of those: 300 k-points, light settings) on 16 vCPUs (Intel Xeon), summing to 2.3 min.", "r²SCAN relaxation, 3 runs (spin-polarised): from 12 s (8 atoms, 405 k-points, 6 steps) to 29 s (16 atoms, 160 k-points, 5 steps) on 16 vCPUs (Intel Xeon), summing to 67 s.", "r²SCAN single point (8 atoms, 486 k-points, spin-polarised, light settings): 54 s on 4 vCPUs (Intel Xeon).", "r²SCAN single point with band energies (16 atoms, 350 k-points, bands at 186 k-points, spin-polarised): 47 s on 16 vCPUs (AMD EPYC).", "r²SCAN single point with density of states (16 atoms, 108 k-points, 864-point k-mesh for the density of states, spin-polarised): 35 s on 16 vCPUs (Intel Xeon).", "r²SCAN+SOC single point with density of states (16 atoms, 108 k-points, 864-point k-mesh for the density of states): 3.1 min on 16 vCPUs (Intel Xeon).", "Together these used 2.3 vCPU-hours."]}}